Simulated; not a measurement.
{"formula": "Hf2CTe", "space_group": "P6_3/mmc", "property": "plasma frequency and Fermi velocity", "method": {"name": "r²SCAN", "program": "The DFT code and BoltzTraP2 26.3.1", "known_error": "In our tests on 28 metals, its plasma frequencies missed the measured ones by 13% in the median and were mostly too high, most of all in the magnets Fe and FeSn, at 1.7 and 2.6 times the measured."}, "notes": ["BoltzTraP2 interpolated the bands from 280 irreducible k-points. The sums over the Fermi surface are at 300 K, without spin–orbit coupling. The plasma frequency is Drude's, unscreened. All electrons are taken to have one mean free path λ, which isn't calculated. Correlations that make electrons heavier are left out."], "structure": {"cell": {"a": 3.52, "c": 13.094}, "sites": [["Hf", "4f", "1/3", "2/3", 0.5875], ["C", "2a", 0, 0, 0], ["Te", "2c", "1/3", "2/3", 0.25]], "relaxed_in": "r²SCAN", "starting_structure": "a calculated one from the Open Quantum Materials Database"}, "values": {"plasma_frequency_eV": 3.44, "rms_fermi_velocity_1e5_m_per_s": 6.77, "resistivity_times_mean_free_path_1e-16_ohm_m2": 28.8, "lowest_plasma_frequency_eV": 2.84, "highest_plasma_frequency_eV": 3.71, "resistivity_times_mean_free_path_along_best_axis_1e-16_ohm_m2": 24.4, "resistivity_times_mean_free_path_along_worst_axis_1e-16_ohm_m2": 44.9}, "ground_state": {"method": "r²SCAN", "program": "dft", "energy_above_hull_meV_per_atom": 23, "magnetic_order": "none"}, "notes_on_the_results": {"notes": ["The plasma frequency is 3.71 eV in the ab plane and 2.84 along c, with a root mean square of 3.44. On their own k-mesh, these sums have 0.17 states per eV and atom at the Fermi level.", "The resistivity times λ is 24.4 × 10⁻¹⁶ Ω m² in the ab plane and 44.9 along c, with a harmonic mean of 28.8."]}, "run_times": {"this_property": ["r²SCAN single point with band energies, 2 runs (8 atoms, 363 k-points): 13 s (bands at 63 k-points) and 16 s (bands at 120 k-points) on 4 vCPUs (AMD EPYC).", "r²SCAN single point with band energies, 3 runs (8 atoms, 363 k-points): from 9 s (bands at 280 k-points) to 15 s (bands at 320 k-points) on 16 vCPUs (AMD EPYC), summing to 39 s.", "BoltzTraP2, band interpolation and Boltzmann transport, 3 runs (8 atoms): from 7 s (7 bands, 120 irreducible k-points) to 10 s (9 bands, 63 irreducible k-points) on 4 vCPUs (AMD EPYC), summing to 25 s.", "Together these used 14 vCPU-minutes."]}}